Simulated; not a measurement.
{"formula": "Mg5Pt6Ga", "space_group": "Immm", "property": "relaxed structure and formation energy", "method": {"name": "r²SCAN", "program": "our DFT code", "known_error": "On alloys and other crystals with few anions or none in our tests, it missed measured formation enthalpies by 0.05 eV per atom and volumes by 1.5% on average. Its competing phases and elements may have used any of our builds. Put on one zero, their energies agreed within 0.13 meV per atom in nine of ten, but about one magnetic run in fifty ended in another state."}, "notes": ["A learned potential took the relaxation's first steps, and DFT finished it. No distortion of lower symmetry was looked for, except any that an order of spins or orbitals brings, so the crystal may be unstable against one.", "The values with spin–orbit coupling rest on a further run, with no atom moved. All the others leave it out. In our tests on six compounds, our DFT code and VASP differed by 0.01 eV per atom on average in the coupling's effect on the formation energy.", "The hull is built from a list of measured and predicted phases of these elements, in the same method. Most of those were relaxed by a learned potential and then loosely by DFT, which in a few left the potential's cell as it was.", "In our tests the cohesive energies of 22 transition metals missed by 0.4 eV per atom on average, and a compound carries its elements' errors in proportion.", "The states at the Fermi level are averaged over about 0.1 eV.", "A label such as Mg1 counts that element's sites, in the structure's order.", "The formation energy is relative to hcp Mg, fcc Pt and α-Ga.", "Our list of phases has no other structure of this formula, so none was compared."], "structure": {"cell": {"a": 4.161, "b": 7.067, "c": 12.461}, "sites": [["Mg", "2a", 0, 0, 0], ["Mg", "4i", 0, 0, 0.3289], ["Mg", "4j", 0.5, 0, 0.1631], ["Pt", "4h", 0, 0.2363, 0.5], ["Pt", "8l", 0, 0.2565, 0.1649], ["Ga", "2d", 0.5, 0, 0.5]], "relaxed_in": "r²SCAN", "before_relaxation": {"source": "a calculated one from the Alexandria database", "space_group": "Immm", "cell": {"a": 4.2, "b": 7.071, "c": 12.658}, "sites": [["Mg", "2a", 0, 0, 0], ["Mg", "4i", 0, 0, 0.3289], ["Mg", "4j", 0.5, 0, 0.1636], ["Pt", "4h", 0, 0.2375, 0.5], ["Pt", "8l", 0, 0.2559, 0.1649], ["Ga", "2d", 0.5, 0, 0.5]]}}, "values": {"formation_energy_eV_per_atom": -0.89, "energy_above_hull_meV_per_atom": 0, "cohesive_energy_eV_per_atom": 4.68, "band_gap_eV": 0.0, "states_at_fermi_level_per_eV_per_atom": 0.19, "unenhanced_sommerfeld_coefficient_mJ_per_K2_per_mol_of_atoms": 0.45, "density_g_per_cm3": 12.34, "volume_Å3_per_atom": 15.27, "magnetic_order": "none", "formation_energy_with_spin_orbit_eV_per_atom": -0.854, "band_gap_with_spin_orbit_eV": 0.0, "states_at_fermi_level_with_spin_orbit_per_eV_per_atom": 0.2, "dimensions_of_bonding": 3, "is_polar": false, "nearest_neighbours_Å": {"Pt–Ga": 2.67, "Mg–Pt": 2.7}, "neighbours": {"Mg1": "8 Pt (4 at 2.74 and 4 at 2.79 Å) and 4 Mg at 2.91 Å [cuboctahedron]", "Mg2": "8 Pt (4 at 2.70, 2 at 2.71 and 2 at 2.73 Å), 2 Mg at 2.93 Å and 2 Ga at 2.98 Å [cuboctahedron]", "Mg3": "8 Pt (2 at 2.75 and 6 at 2.76 Å) and 4 Mg (2 at 2.91 and 2 at 2.93 Å) [cuboctahedron]", "Pt1": "2 Ga at 2.67 Å, 6 Mg (2 at 2.71, 2 at 2.76 and 2 at 2.79 Å) and 4 Pt at 2.92 Å", "Pt2": "1 Ga at 2.68 Å, 7 Mg at 2.70 to 2.76 Å and 4 Pt (2 at 2.92 and 2 at 2.97 Å) [cuboctahedron]", "Ga": "8 Pt (4 at 2.67 and 4 at 2.68 Å) and 4 Mg at 2.98 Å [cuboctahedron]"}, "lowest_mixture_of_other_formulas": [{"formula": "Mg3Pt4Ga", "space_group": "I4/mmm", "share_of_atoms": 0.667, "formation_energy_eV_per_atom": -0.876, "structure_is_from": "Alexandria"}, {"formula": "MgPt", "space_group": "P4/mmm", "share_of_atoms": 0.333, "formation_energy_eV_per_atom": -0.912, "structure_is_by_analogy": true}], "energy_above_that_mixture_meV_per_atom": -2}, "notes_on_the_results": {"notes": ["The relaxed crystal is itself among the listed phases, one from Alexandria.", "No lower state came from starting with parallel spins."]}, "run_times": {"relaxation_and_ground_state": ["The learned potential PET-MAD, first guess at the structure, which DFT may not use (12 atoms): 17 s on 4 vCPUs (AMD EPYC).", "Our DFT code, r²SCAN single point, 5 runs (12 atoms): from 12 s (48 k-points, spin-polarised) to 25 s (480 k-points) on 4 vCPUs (AMD EPYC), summing to 88 s.", "Our DFT code, r²SCAN relaxation (12 atoms, 243 k-points, 5 steps): 12 s on 16 vCPUs (AMD EPYC).", "Our DFT code, r²SCAN single point with band energies (12 atoms, 240 k-points, bands at 192 k-points): 15 s on 16 vCPUs (AMD EPYC).", "Our DFT code, r²SCAN single point with density of states (12 atoms, 135 k-points, 1,080-point k-mesh for the density of states): 6 s on 16 vCPUs (AMD EPYC).", "Our DFT code, r²SCAN+SOC single point with density of states (12 atoms, 135 k-points, 1,080-point k-mesh for the density of states): 38 s on 16 vCPUs (AMD EPYC).", "Together these used 26 vCPU-minutes."]}}